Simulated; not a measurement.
{"formula": "Cd3ZnO4", "space_group": "Pmn2_1", "property": "surface energy and band edges", "of": {"face": "(1 1 0)", "termination": "Cd, with O at 0.10 Å and Cd at 0.35 Å beneath it as cut"}, "method": {"name": "r²SCAN on a slab, with HSE06 for the band edges that are marked so", "program": "dft", "known_error": "In our tests on ten faces, ionisation energies were on average 0.4 eV off in HSE06 and 0.8 in r²SCAN, and up to 1.1 and 1.7 too low (MgO), and seven faces' affinities 0.3 and 0.4 eV off on average, and up to 0.9 and 1.2; the surface energy is untested."}, "notes": ["The cut breaks 11.5 Cd–O (2.19 to 2.21 Å) bonds per nm², for the two new faces together.", "The slab is bare and stoichiometric. A learned potential (PET-OMat) chose its cut and starting positions, from which r²SCAN relaxed it, with its middle held. A reconstruction may have been missed.", "The remaining notes are on the crystal's structure and ground state.", "The gap of an oxide of Zn, Cd, In or tetravalent Sn in r²SCAN is often half the real one."], "structure": {"cell": {"a": 7.052, "b": 6.117, "c": 5.57}, "sites": [["Cd", "2a", 0, 0.1581, 0], ["Cd", "4b", 0.2477, 0.3307, 0.498], ["Zn", "2a", 0, 0.8292, 0.4963], ["O", "2a", 0, 0.1361, 0.6028], ["O", "2a", 0, 0.8259, 0.1433], ["O", "4b", 0.233, 0.6771, 0.6003]], "relaxed_in": "r²SCAN", "starting_structure": "a calculated one from the Alexandria database", "slab": {"atoms": 80, "thickness_A": 23.1, "surface_cell": {"a": 5.57, "b": 9.34, "gamma": 90.0}}}, "values": {"surface_energy_J_per_m2": 0.98, "ionisation_energy_eV": 5.64, "electron_affinity_eV": 5.36, "ionisation_energy_hse06_eV": 6.31, "electron_affinity_hse06_eV": 5.01, "gap_at_face_eV": 0.27, "tensile_surface_stress_averaged_over_directions_N_per_m": -0.4, "outer_atoms_move_out_from_slab_middle_A": {"Cd": -0.27}}, "ground_state": {"method": "r²SCAN", "program": "dft", "energy_above_hull_meV_per_atom": 62, "magnetic_order": "none"}, "notes_on_the_results": {"notes": ["Another cut of this face gives 0.99 J/m²."]}, "run_times": {"this_property": ["The learned potential PET-OMat, first guess at the structure, which DFT may not use (16 atoms): 9 s on 4 vCPUs (AMD EPYC).", "The learned potential PET-OMat, screening and relaxations of candidate slabs, 4 runs (at most 128 atoms): from 64 s (1 face) to 11 min (13 faces) on 16 vCPUs (AMD EPYC), summing to 17 min.", "r²SCAN relaxation in a fixed cell, 4 runs (cell with vacuum): from 61 s (32 atoms, 16 k-points, 5 steps) to 2.7 min (48 atoms, 12 k-points, 4 steps) on 4 vCPUs (Intel Xeon), summing to 7.4 min.", "r²SCAN relaxation in a fixed cell (48 atoms, 12 k-points, cell with vacuum, 4 steps): 44 s on 16 vCPUs (Intel Xeon).", "r²SCAN single point, 8 runs: from 21 s (16 atoms, 150 k-points) to 3.5 min (48 atoms, 18 k-points, cell with vacuum) on 4 vCPUs, summing to 11 min.", "r²SCAN relaxation in a fixed cell, 5 runs (cell with vacuum): from 35 s (48 atoms, 16 k-points, 5 steps) to 88 s (80 atoms, 12 k-points, 4 steps) on 16 vCPUs (AMD EPYC), summing to 4.7 min.", "r²SCAN single point, 6 runs (cell with vacuum): from 30 s (48 atoms, 24 k-points) to 92 s (48 atoms, 30 k-points) on 16 vCPUs, summing to 5.7 min.", "r²SCAN single point, 5 runs (cell with vacuum): from 29 s (32 atoms, 9 k-points) to 50 s (48 atoms, 6 k-points) on 4 vCPUs (AMD EPYC), summing to 3.3 min.", "r²SCAN single point with band energies, 5 runs (cell with vacuum): from 60 s (48 atoms, 24 k-points, bands at 22 k-points) to 2.5 min (80 atoms, 18 k-points, bands at 18 k-points) on 16 vCPUs (AMD EPYC), summing to 8.1 min.", "r²SCAN single point with band energies, 2 runs (16 atoms, bands at 1 k-point): 18 s (64 k-points) and 21 s (72 k-points) on 4 vCPUs (AMD EPYC).", "HSE06 single point (16 atoms, 64 k-points): 25 s on 16 vCPUs (AMD EPYC).", "HSE06 single point, 5 runs (cell with vacuum): from 51 s (32 atoms, 9 k-points) to 85 s (48 atoms, 6 k-points) on 16 vCPUs (AMD EPYC), summing to 5.7 min.", "Together these used 13 vCPU-hours.", "These runs were for 5 cuts of its faces together."]}}